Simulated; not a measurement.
{"formula": "TiFeRhGe", "space_group": "F-43m", "property": "altermagnetism and spin splitting", "method": {"name": "r²SCAN", "program": "dft", "known_error": "Its classing of a given order agreed with a second analysis for all 137 antiferromagnets in our tests, so it is as sure as the calculated order and structure."}, "notes": ["The remaining notes are on the crystal's structure and ground state.", "r²SCAN puts the magnetic metals Cr, Fe and Co too low in energy beside many of their compounds, so one that has been made can seem unstable, most of all where that element is among its competing phases.", "r²SCAN can give a metal moments that are too large, or that the real one lacks, and can choose the wrong order."], "caution": "The crystal's structure or ground state is in some doubt; see the notes after the results.", "structure": {"cell": {"a": 5.985}, "sites": [["Ti", "4a", 0, 0, 0], ["Fe", "4c", 0.25, 0.25, 0.25], ["Rh", "4d", 0.75, 0.75, 0.75], ["Ge", "4b", 0.5, 0.5, 0.5]], "relaxed_in": "r²SCAN", "starting_structure": "a calculated one from the Open Quantum Materials Database"}, "values": {"is_altermagnet": false, "largest_spin_moment_within_a_sphere_μB": 1.98}, "ground_state": {"method": "r²SCAN", "program": "dft", "energy_above_hull_meV_per_atom": 74, "magnetic_order": "antiferromagnetic"}, "notes_on_the_results": {"notes": ["In the calculated order, spins are opposed in 2/3 of the Fe–Fe pairs at 4.23 Å and in none at 5.98 Å. The real crystal's pattern can be another.", "It isn't an altermagnet, since a translation takes one spin's atoms to the other's, which makes the two spins' bands the same at every k-point. None of the orders that were searched is one.", "The remaining notes are on the crystal's structure and ground state.", "In its magnetic order, a distortion strains the crystal by up to 0.5%, which is averaged out in the structure that is given."]}}